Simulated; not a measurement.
{"formula": "Hg2PaCl5", "space_group": "I4/mmm", "property": "magnetic ordering temperature, exchange couplings and magnons", "method": {"name": "r²SCAN linear response, with a classical Monte Carlo", "program": "The DFT code and UppASD 6.0.2", "known_error": "Our tests had too few crystals with such spins to give its error, but a weak ferromagnet's temperature can be over ten times too high."}, "notes": ["These values belong to the calculated collinear order, which may well not be the real one, and another order would have others.", "The spins are turned slightly, with all the electrons free to relax, and the energy is mapped on E = −Σ J e·e over pairs of unit vectors, so a positive J favours parallel spins.", "The response is on a k-mesh of 360 points, with 92 empty bands and a smearing of 0.1 eV.", "The Curie–Weiss temperature is much rougher than an ordering temperature, and can have the wrong sign where couplings compete.", "The remaining notes are on the crystal's structure and ground state.", "Few compounds of Pa have been made, so a missing competing phase is likelier than usual.", "A partly filled 5f shell has several states in r²SCAN, and a calculation can end in one that is up to 0.1 eV per atom above the lowest, with another gap and another ranking of the magnetic orders.", "r²SCAN+rVV10 can give a metal moments that are too large, or that the real one lacks, and can choose the wrong order."], "caution": "Some of these results are doubtful; see the notes after them.", "structure": {"cell": {"a": 9.589, "c": 5.495}, "sites": [["Hg", "4d", 0, 0.5, 0.25], ["Pa", "2a", 0, 0, 0], ["Cl", "2b", 0, 0, 0.5], ["Cl", "8h", 0.1872, 0.1872, 0]], "relaxed_in": "r²SCAN+rVV10", "starting_structure": "a calculated one from the Alexandria database"}, "values": {"curie_temperature_K": null}, "ground_state": {"method": "r²SCAN+rVV10", "program": "dft", "energy_above_hull_meV_per_atom": 67, "magnetic_order": "ferromagnetic", "kind_of_order_is_decided_in_this_method": false}, "notes_on_the_results": {"notes": ["Because of the f moments of Pa, none of the figures below is given as a value.", "An oxide or a halide without a gap is often a false metal, whose couplings can be far from the real crystal's.", "In this calculation it is a metal. Its spins are Pa 0.60 μB, with what they induce around them. Spin–orbit coupling is left out, and the functional describes the f moments of Pa badly, so what follows may be far from the truth.", "The chief couplings in meV, each with the first atom's number of such neighbours: Pa–Pa −0.11 (2 at 5.49 Å).", "All of one atom's couplings add up to: Pa −0.29 meV. The model fades them out between 7 and 14 Å, and each sum is of the faded ones, though the chief couplings are given whole.", "Cooled in UppASD, the model ends in a spiral with a period of about 11 Å, 0.26 meV per spin below this order. In that state the Pa–Pa pairs at 5.49 Å that are parallel in this order have a mean cosine of −0.99, and the Pa–Pa pairs at 7.32 Å that are parallel in this order have a mean cosine of −0.06.", "In a classical Monte Carlo (UppASD) the cooled state orders at 0.18 K, against 0.91 K in mean field. That state isn't the collinear order that was calculated. Couplings from small turns may not hold so far from the calculated order, so they suggest only that turning some spins would lower it. Moments this small change their size as they turn, which the model leaves out, so the temperatures may be wrong by a factor of two or more. The Curie–Weiss temperature is −1.1 K.", "The remaining notes are on the crystal's structure and ground state.", "The ground state's moments on protactinium are the spins alone, without the orbital moments that spin–orbit coupling brings. The real moments on protactinium, and their order, may be quite different, or they may vanish.", "The magnetic order is undecided, since the lowest states are too close to rank with confidence.", "r²SCAN puts the filled 5f levels of protactinium too high and the empty ones too low, which can close a gap, and then makes its magnetic order unreliable. Such salts are usually insulators, so the real crystal may well have a gap."]}, "run_times": {"this_property": ["r²SCAN single point (8 atoms, 81 k-points, spin-polarised, light settings): 9 s on 4 vCPUs (Intel Xeon).", "r²SCAN single point with exchange couplings (8 atoms, 360 k-points, spin-polarised): 2.5 min on 16 vCPUs (AMD EPYC).", "UppASD, classical Heisenberg Monte Carlo temperature scan with the model's ground state (1 spin and 18 couplings per cell, supercells of some thousands of spins): 34 s on 16 vCPUs (AMD EPYC).", "Together these used 50 vCPU-minutes."]}}